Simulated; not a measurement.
{"formula": "Cs4PbNp3O12", "space_group": "Im-3m", "property": "electric field gradients and quadrupole couplings", "method": {"name": "r²SCAN+U (U = 1 eV on Np)", "program": "dft", "known_error": "In our tests on 74 crystals, none a known magnet or with a U, 83 quadrupole couplings lay typically 10% from the measured ones, but small ones can be far off, and in four salts with nearly degenerate d orbitals Fe's Mössbauer splittings were mostly 1.6 to 3 times too large."}, "notes": ["The gradients are for atoms at rest. Vzz is the tensor's principal value of largest size. A coupling is the size of eQVzz/h, for the isotope's tabulated quadrupole moment Q (Stone, IAEA, INDC(NDS)-0833, 2021). A site's number counts its element's sites in the structure's order.", "Spin–orbit coupling is left out, which can move the gradients at and beside Pb and Np. In our tests it moved some heavy elements' by next to nothing, and Bi's in Bi₂Se₃ by over half.", "The gradients are those of the magnetic state, whose order, uneven filling of the orbitals or slight distortion can give a site a gradient or an asymmetry that the structure's symmetry forbids. Where it makes a site's atoms differ, the largest is given. An NQR line leaves out the hyperfine field of that order, which would split it.", "The remaining notes are on the crystal's structure and ground state.", "The ground state's moments on neptunium are the spins alone, without the orbital moments that spin–orbit coupling brings. The real moments on neptunium, and their order, may be quite different, or they may vanish.", "With spin–orbit coupling a gap in r²SCAN+U is usually too narrow, so it needn't be nearer the real one than the gap without.", "r²SCAN+U can choose the wrong magnetic order, or give one to a crystal that really has none."], "caution": "The crystal's structure or ground state is in some doubt; see the notes after the results.", "values": {"sites": {"Cs": {"Vzz_1e21_V_per_m2": 8.76, "asymmetry": 0.0, "isotope": "133Cs", "quadrupole_coupling_size_MHz": 0.726, "highest_NQR_line_MHz": 0.156}, "Pb": {"Vzz_1e21_V_per_m2": 0.0}, "Np": {"Vzz_1e21_V_per_m2": null}, "O1": {"Vzz_1e21_V_per_m2": 4.63, "asymmetry": 0.0, "Vzz_axis": "along ⟨100⟩ (towards a neighbouring Np)", "isotope": "17O", "quadrupole_coupling_size_MHz": 2.86, "highest_NQR_line_MHz": 0.859}, "O2": {"Vzz_1e21_V_per_m2": 5.48, "asymmetry": 0.0, "Vzz_axis": "along ⟨100⟩ (towards a neighbouring Np)", "isotope": "17O", "quadrupole_coupling_size_MHz": 3.39, "highest_NQR_line_MHz": 1.02}}}, "structure": {"cell": {"a": 8.865}, "sites": [["Cs", "8c", 0.25, 0.25, 0.25], ["Pb", "2a", 0, 0, 0], ["Np", "6b", 0, 0.5, 0.5], ["O", "12d", 0.25, 0, 0.5], ["O", "12e", 0.285, 0, 0]], "relaxed_in": "r²SCAN+U (U = 1 eV on Np)", "starting_structure": "a calculated one from the Alexandria database"}, "ground_state": {"method": "r²SCAN+U", "program": "dft", "energy_above_hull_meV_per_atom": 24, "magnetic_order": "antiferromagnetic"}, "notes_on_the_results": {"notes": ["In 10²¹ V/m², Vzz comes out as +35.1 (asymmetry 0.00) at Np. That isn't given as a value, since the f shell may be partly filled, and this calculation can't be relied on for which of its orbitals are filled.", "By Löwdin's projections, O1's p orbital along the axis of Vzz holds 1.48 electrons, and the two across it 1.63 each on average; O2's p orbital along the axis of Vzz holds 1.44 electrons, and the two across it 1.61 each on average. These counts move charge from anions to cations, so they compare only between sites with like neighbours, and to about 0.03 electron. In our tests an imbalance of under 0.2 electron followed the gradient poorly.", "The remaining notes are on the crystal's structure and ground state.", "The electrons with a U may settle in several states, and this is the lowest that a search found in this cell.", "The ground state's band edges weren't searched for again with spin–orbit coupling, so its gap with that may be too wide."]}, "run_times": {"this_property": ["r²SCAN+U single point with electric field gradients (40 atoms, 54 k-points, spin-polarised): 51 s on 16 vCPUs (Intel Xeon).", "r²SCAN+U single point (40 atoms, 54 k-points, spin-polarised): 49 s on 16 vCPUs (Intel Xeon).", "Together these used 27 vCPU-minutes."]}}